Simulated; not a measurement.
{"formula": "Cs4AuHF2", "space_group": "P2/m", "property": "relaxed structure and formation energy", "method": {"name": "r²SCAN+rVV10", "program": "our DFT code"}, "notes": ["A learned potential took the relaxation's first steps, and DFT finished it. No distortion of lower symmetry was looked for, except any that an order of spins or orbitals brings, so the crystal may be unstable against one.", "The values with spin–orbit coupling rest on a further run, with no atom moved. All the others leave it out. In our tests on six compounds, our DFT code and VASP differed by 0.01 eV per atom on average in the coupling's effect on the formation energy.", "The hull is built from a list of measured and predicted phases of these elements, in the same method. Most of those were relaxed by a learned potential and then loosely by DFT, which in a few left the potential's cell as it was.", "In our tests the cohesive energies of 22 transition metals missed by 0.4 eV per atom on average, and a compound carries its elements' errors in proportion.", "A label such as Cs1 counts that element's sites, in the structure's order.", "The formation energy is relative to bcc Cs, fcc Au, H₂ molecules and F₂ molecules.", "Our list of phases has no other structure of this formula, so none was compared.", "In our tests on compounds of Rh, Ir, Pd, Pt or Au with oxygen or a halogen, the gap in r²SCAN+rVV10 was typically 30 to 50% narrower than HSE06's, which may itself be too wide."], "structure": {"cell": {"a": 7.719, "b": 4.399, "c": 7.963, "beta": 108.65}, "sites": [["Cs", "2m", 0.2542, 0, 0.7221], ["Cs", "2n", 0.2748, 0.5, 0.2939], ["Au", "1a", 0, 0, 0], ["H", "1e", 0.5, 0.5, 0], ["F", "1f", 0, 0.5, 0.5], ["F", "1g", 0.5, 0, 0.5]], "relaxed_in": "r²SCAN+rVV10", "before_relaxation": {"source": "a calculated one from the Alexandria database", "space_group": "P2/m", "cell": {"a": 7.955, "b": 4.558, "c": 8.167, "beta": 109.02}, "sites": [["Cs", "2m", 0.2577, 0, 0.7287], ["Cs", "2n", 0.2717, 0.5, 0.2924], ["Au", "1a", 0, 0, 0], ["H", "1e", 0.5, 0.5, 0], ["F", "1f", 0, 0.5, 0.5], ["F", "1g", 0.5, 0, 0.5]]}}, "values": {"formation_energy_eV_per_atom": -1.546, "energy_above_hull_meV_per_atom": 69, "cohesive_energy_eV_per_atom": 2.93, "band_gap_eV": 2.47, "gap_is_direct": false, "least_direct_gap_eV": 2.56, "density_g_per_cm3": 4.98, "volume_Å3_per_atom": 32.02, "magnetic_order": "none", "formation_energy_with_spin_orbit_eV_per_atom": -1.531, "band_gap_with_spin_orbit_eV": 2.38, "least_direct_gap_with_spin_orbit_eV": 2.48, "dimensions_of_bonding": 3, "is_polar": false, "nearest_neighbours_Å": {"Cs–F": 2.95, "Cs–H": 3.26, "Cs–Au": 3.39}, "neighbours": {"Cs1": "3 F (1 at 2.98 and 2 at 3.10 Å), 2 H at 3.26 Å and 1 Au at 3.39 Å", "Cs2": "3 F (2 at 2.95 and 1 at 3.07 Å), 1 H at 3.33 Å and 2 Au at 3.41 Å [CsF₃H, with angles of 93, 95, 96 and 169°]", "Au": "6 Cs (2 at 3.39 and 4 at 3.41 Å) [octahedron, angles 80 to 100°]", "H": "6 Cs (4 at 3.26 and 2 at 3.33 Å)", "F1": "6 Cs (2 at 3.07 and 4 at 3.10 Å)", "F2": "6 Cs (4 at 2.95 and 2 at 2.98 Å)"}, "shortest_distances_of_other_pairs_Å": {"Cs–Cs": 3.94}, "lowest_mixture_of_other_formulas": [{"formula": "CsF", "space_group": "Fm-3m", "share_of_atoms": 0.5, "formation_energy_eV_per_atom": -2.919, "structure_is_from": "the Materials Project"}, {"formula": "CsH", "space_group": "Pm-3m", "share_of_atoms": 0.25, "formation_energy_eV_per_atom": -0.3, "structure_is_from": "the Materials Project"}, {"formula": "CsAu", "space_group": "Cmcm", "share_of_atoms": 0.25, "formation_energy_eV_per_atom": -0.321, "structure_is_from": "Alexandria"}], "energy_above_that_mixture_meV_per_atom": 69}, "notes_on_the_results": {"notes": ["The CsH in the mixture lies 7 meV per atom below a measured form, which is in space group Fm-3m (COD 9008622).", "The CsAu in the mixture lies 4 meV per atom below a measured form, which is in space group Pm-3m (COD 1517937).", "No moments survive from a start with parallel spins.", "The band gap is indirect, from the zone-boundary point k = (0.5, 0.5, 0) to the zone-boundary point k = (0.5, 0.5, −0.5). The least direct gap lies at the zone-boundary point k = (0.5, 0.5, −0.5). Here k is in the reciprocal axes of the conventional cell."], "on_the_method": {"known_error": "On compounds with a large volume per atom in our tests, it missed measured formation enthalpies by 0.06 eV per atom and volumes by 1.7% on average. Its competing phases and elements may have used any of our builds. Put on one zero, their energies agreed within 0.13 meV per atom in nine of ten, but about one magnetic run in fifty ended in another state."}}, "run_times": {"relaxation_and_ground_state": ["The learned potential PET-MAD, first guess at the structure, which DFT may not use (8 atoms): 10 s on 4 vCPUs (Intel Xeon).", "Our DFT code, r²SCAN+rVV10 single point, 2 runs (8 atoms, 32 k-points): 6 s and 15 s (spin-polarised) on 4 vCPUs.", "Our DFT code, r²SCAN+rVV10 relaxation (8 atoms, 32 k-points, 7 steps): 17 s on 4 vCPUs (Intel Xeon).", "Our DFT code, r²SCAN+rVV10 relaxation (8 atoms, 144 k-points, 2 steps): 12 s on 16 vCPUs (Intel Xeon).", "Our DFT code, r²SCAN+rVV10 single point with band energies (8 atoms, 36 k-points, bands at 109 k-points): 5 s on 16 vCPUs (Intel Xeon).", "Our DFT code, r²SCAN+rVV10 single point with band energies, 2 runs (8 atoms, 36 k-points): 9 s (bands at 10 k-points) and 11 s (bands at 40 k-points) on 4 vCPUs (Intel Xeon).", "Our DFT code, r²SCAN+rVV10+SOC single point with band energies (8 atoms, 32 k-points, bands at 13 k-points): 11 s on 16 vCPUs (Intel Xeon).", "Together these used 12 vCPU-minutes."]}}